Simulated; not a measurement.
{"formula": "HfSnTe4", "space_group": "Cmc2_1", "property": "electronic permittivity and Born charges", "method": {"name": "HSE06 perturbation theory, with the ions held, on the structure from r²SCAN+rVV10", "program": "dft", "known_error": "In our tests of HSE06 on 19 crystals without moments, the electronic permittivity was typically 2% from the measured one, and at worst 35% too low."}, "notes": ["The structure's stability wasn't tested in HSE06.", "The remaining notes are on the crystal's structure and ground state.", "The ground state's two gaps alone don't show whether spin–orbit coupling has inverted the bands."], "caution": "Some of these results are doubtful; see the notes after them.", "structure": {"cell": {"a": 4.059, "b": 16.396, "c": 11.436}, "sites": [["Hf", "4a", 0, 0.1497, 0], ["Sn", "4a", 0, 0.2758, 0.1882], ["Te", "4a", 0, 0.1096, 0.7384], ["Te", "4a", 0, 0.2274, 0.4307], ["Te", "4a", 0, 0.3991, 0.6821], ["Te", "4a", 0, 0.4816, 0.4741]], "relaxed_in": "r²SCAN+rVV10", "starting_structure": "a calculated one from the Alexandria database"}, "values": {"electronic_permittivity": null, "refractive_index": null, "principal_refractive_indices": null, "birefringence": null, "reflectance_below_the_gap": null, "electronic_polarisability_Å3_per_formula_unit": null, "electronic_permittivity_tensor": null, "born_charges_e": null}, "ground_state": {"method": "r²SCAN+rVV10", "program": "dft", "energy_above_hull_meV_per_atom": 22, "magnetic_order": "none"}, "notes_on_the_results": {"notes": ["The numbers that follow are only as calculated, and are too unsure to count as results. The response to a field didn't converge with the k-points of our usual mesh, and no finer one was run.", "Electronic permittivity ε∞, with the ions held: 11.65 along a, 8.02 along b and 12.32 along c, with a mean of 10.66. Well below the gap and above the vibrations, the mean gives a refractive index of 3.266, and the birefringence is 0.678. Light that passes straight through the layers has indices of 3.413 and 3.510, which differ by 0.097.", "Born charges in e, as means over directions: Hf +2.48 (principal values +0.94, +2.36 and +4.16), Sn +2.80 (principal values +1.59, +3.38 and +3.44), Te1 −1.53 (principal values −2.30, −1.65 and −0.64), Te2 −2.34 (principal values −3.46, −2.58 and −0.99), Te3 −1.05 (principal values −1.77, −1.17 and −0.20), Te4 −0.37 (principal values −1.54, −0.27 and +0.70).", "Where the gap without exact exchange is narrow or closed, as it is here, HSE06's electronic permittivity can be far off.", "Spin–orbit coupling may invert the bands, and these values, which leave it out, could then be far off.", "The remaining notes are on the crystal's structure and ground state.", "In r²SCAN+rVV10, a gap as narrow as this crystal's is often half the real one, or less."]}, "run_times": {"this_property": ["HSE06 single point (12 atoms, 24 k-points): 57 s on 16 vCPUs (Intel Xeon).", "HSE06 DFPT permittivity and Born charges with their ground state (12 atoms, 24 k-points): 18 min on 32 vCPUs (Intel Xeon).", "Together these used 9.8 vCPU-hours."]}}